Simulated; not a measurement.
{"formula": "CaMg3Si4O12", "space_group": "C2", "property": "electric field gradients and quadrupole couplings", "method": {"name": "r²SCAN", "program": "dft", "known_error": "In our tests on 74 crystals, 83 quadrupole couplings of various elements lay typically 10% from the measured ones, and within 25% four times in five, though small ones can be far off."}, "notes": ["The gradients are for atoms at rest. Vzz is the tensor's principal value of largest size. A coupling is the size of eQVzz/h, for the isotope's tabulated quadrupole moment Q (Stone, IAEA, INDC(NDS)-0833, 2021). A site's number counts its element's sites in the structure's order.", "The remaining notes are on the crystal's structure and ground state.", "The gap in r²SCAN is typically 20 to 30% too narrow, by our tests."], "caution": "Some of these results are doubtful; see the notes after them.", "structure": {"cell": {"a": 9.721, "b": 8.889, "c": 5.247, "beta": 107.2}, "sites": [["Ca", "2a", 0, 0.0005, 0], ["Mg", "2a", 0, 0.6086, 0], ["Mg", "2b", 0, 0.447, 0.5], ["Mg", "2b", 0, 0.7966, 0.5], ["Si", "4c", 0.2068, 0.2908, 1.0033], ["Si", "4c", 0.2103, 0.1064, 0.5109], ["O", "4c", 0.1157, 0.6105, 0.3944], ["O", "4c", 0.1199, 0.7896, 0.8969], ["O", "4c", 0.1231, 0.4432, 0.8887], ["O", "4c", 0.1388, 0.9467, 0.4226], ["O", "4c", 0.1476, 0.2179, 0.2443], ["O", "4c", 0.1495, 0.1699, 0.7521]], "relaxed_in": "r²SCAN", "starting_structure": "a calculated one from the Materials Project"}, "values": {"sites": {"Ca": {"Vzz_1e21_V_per_m2": 4.63, "asymmetry": 0.89, "isotope": "43Ca", "quadrupole_coupling_size_MHz": 4.57, "highest_NQR_line_MHz": 0.896}, "Mg1": {"Vzz_1e21_V_per_m2": -0.78, "asymmetry": 0.72, "Vzz_axis": "towards a neighbouring O", "isotope": "25Mg", "quadrupole_coupling_size_MHz": 3.77, "highest_NQR_line_MHz": 1.04}, "Mg2": {"Vzz_1e21_V_per_m2": -2.76, "asymmetry": 0.28, "Vzz_axis": "towards a neighbouring O", "isotope": "25Mg", "quadrupole_coupling_size_MHz": 13.3, "highest_NQR_line_MHz": 3.93}, "Mg3": {"Vzz_1e21_V_per_m2": -0.4, "asymmetry": 0.11, "Vzz_axis": "at 75° to its shortest bond (to O)", "isotope": "25Mg", "quadrupole_coupling_size_MHz": 1.92, "highest_NQR_line_MHz": 0.575}, "Si1": {"Vzz_1e21_V_per_m2": -4.41, "asymmetry": 0.39}, "Si2": {"Vzz_1e21_V_per_m2": -3.71, "asymmetry": 0.38}, "O1": {"Vzz_1e21_V_per_m2": 4.8, "asymmetry": 0.22, "isotope": "17O", "quadrupole_coupling_size_MHz": 2.97, "highest_NQR_line_MHz": 0.882}, "O2": {"Vzz_1e21_V_per_m2": 5.21, "asymmetry": 0.3, "isotope": "17O", "quadrupole_coupling_size_MHz": 3.22, "highest_NQR_line_MHz": 0.95}, "O3": {"Vzz_1e21_V_per_m2": 5.29, "asymmetry": 0.48, "isotope": "17O", "quadrupole_coupling_size_MHz": 3.28, "highest_NQR_line_MHz": 0.943}, "O4": {"Vzz_1e21_V_per_m2": 4.93, "asymmetry": 0.12, "isotope": "17O", "quadrupole_coupling_size_MHz": 3.05, "highest_NQR_line_MHz": 0.913}, "O5": {"Vzz_1e21_V_per_m2": 8.37, "asymmetry": 0.11, "isotope": "17O", "quadrupole_coupling_size_MHz": 5.18, "highest_NQR_line_MHz": 1.55}, "O6": {"Vzz_1e21_V_per_m2": 7.73, "asymmetry": 0.38, "isotope": "17O", "quadrupole_coupling_size_MHz": 4.79, "highest_NQR_line_MHz": 1.4}}}, "ground_state": {"method": "r²SCAN", "program": "dft", "energy_above_hull_meV_per_atom": 16, "magnetic_order": "none"}, "notes_on_the_results": {"notes": ["Where the asymmetry is near 1, Vzz's sign and axis say little."]}, "run_times": {"this_property": ["r²SCAN single point with electric field gradients (20 atoms, 175 k-points): 7 s on 16 vCPUs (AMD EPYC)."]}}